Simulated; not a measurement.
{"material": "amorphous Hf₀.₆Zr₀.₄O₂ on SiGe", "family": "amorphous insulators on silicon, germanium and other cubic channels", "design": {"channel": "SiGe", "host": "Hf", "guest": "Zr", "share": 0.4, "nitrogen": 0}, "what": "band alignment of amorphous Hf₀.₆Zr₀.₄O₂ and SiGe(001), as the mean of 10 stacks", "method": "A stack is periodic, with two abrupt interfaces on SiGe(001), and has no native oxide, interlayer, hydrogen or fixed charge. The insulator has just enough extra anions to take the electrons of the faces' cut bonds. The channel is an unstrained, ordered cell of eight atoms, and not a random alloy. The insulator was melted and quenched between the faces by the learned potential PET-MAD, with every mass set to 25 u, under restraints that keep the channel whole, its back bonds free of anions, the anions apart and the film unpolarised. Then r²SCAN relaxed it for up to about eight steps at one k-point, with the channel's inner planes held, and lined up the two sides by the potentials at their atoms. The insulator's edges are medians over 6 cells of the glass alone, which PET-MAD quenched and r²SCAN relaxed. They are from PBE0 with 1/ε∞ of exact exchange, in one snapshot of PET-MAD's zero-point and 300 K vibrations. The channel's edges are HSE06's at r²SCAN's lattice, with the valence edge raised as spin–orbit coupling raises r²SCAN's. The code is our DFT code, but for the channel's lattice and spin–orbit shift and the glass's ε∞, which are VASP's. The optical permittivity is from r²SCAN in VASP.", "check_against_measurements": {"summary": "This method failed its check, against internal photoemission from one group on 12 channels and photoemission from seven groups on silicon. Between channels, a change in the insulator's conduction edge over the channel's valence edge was 0.68 eV off (root mean square), where 0.5 was allowed and predicting no change gives 0.70. A change of insulator was 0.69 eV off for electrons, against 0.64, and 0.87 for holes, against 0.92. Without silica, both were about twice as far off as predicting no change. Against internal photoemission, the conduction edges of insulators other than silica lay 0.5 eV too low on silicon, on average, and 0.5 eV too high on germanium. Barriers for holes were 0.7 eV too high on average, and Al₂O₃'s and HfO₂'s on silicon 0.9 to 2.3 eV too high. Nine of the alloy channels weren't compared, SiGe among them. The channel's gap, which the barrier for electrons subtracts, is unchecked, as are the density, the permittivity and the bonds.", "properties": {}}, "caveats": ["The potential feels no long-range field, and it sets where the ions near the interface end up, and so the interface's dipole. Melting eight pairs again in r²SCAN moved their mean barriers by up to 0.7 eV, and the standard errors leave that out.", "A stack has a gap if r²SCAN gives it over 0.3 eV at its one k-point. The others are averaged in, and the mean is unsound if they are the majority.", "By our own rule, a cell is partly crystallised if its cations' strongest Bragg peak is over half a perfect crystal's. Glassy ones have 0.15 to 0.4 of it, and some lie between.", "The hybrid's gaps of these glasses can miss those of real films by about 2 eV either way. Silica's is 9.9 eV against a measured 8.9 (Afanas'ev and Stesmans, 2000)."], "percent_of_stacks_with_a_gap": 90.0, "channel_gap_ev": 0.881, "values": {"electron_barrier_ev": 1.803, "hole_barrier_ev": 3.114, "insulator_gap_ev": 5.797, "density_g_cm3": 7.466, "optical_permittivity": 4.256}, "standard_errors_of_sampling": {"electron_barrier_ev": 0.162, "hole_barrier_ev": 0.124, "insulator_gap_ev": 0.108, "density_g_cm3": 0.045, "optical_permittivity": 0.032}, "standard_deviation_between_stacks_ev": 0.336, "with_the_glass_edges_from": {"r2scan": {"electron_barrier_ev": 1.199, "hole_barrier_ev": 2.211}, "hse06": {"electron_barrier_ev": 1.589, "hole_barrier_ev": 2.908}, "dielectric_dependent_pbe0_at_rest": {"electron_barrier_ev": 1.901, "hole_barrier_ev": 3.225}}, "partly_crystallised_but_counted_with_the_rest": {"stacks": "0 of 10", "cells_of_the_glass": "0 of 6"}, "definitions": "The barrier for holes is the channel's valence edge less the insulator's, and that for electrons is the insulator's conduction edge less the channel's. By our own rule, the glass's valence edge passes over one filled level for every 20 anions, which in oxides usually puts it 0.2 to 0.7 eV under the highest, and with nitrogen can put it further. Its conduction edge passes over up to as many empty levels that are spread over fewer than ten atoms.", "run_times": ["r²SCAN and HSE06 on the channel's crystal in our DFT code (8 atoms): 40 s on 16 vCPUs (AMD EPYC).", "melt, quench and vibrations of the glass with PET-MAD, 6 runs (99 atoms): 1,323 to 3,395 s each on 4 vCPUs (AMD EPYC, Intel Xeon).", "r²SCAN relaxation of the glass in our DFT code, 6 runs (99 atoms): 97 to 280 s each on 16 vCPUs (AMD EPYC, Intel Xeon).", "levels of the glass in our DFT code, once with HSE06 and twice with dielectric-dependent PBE0, 6 runs (99 atoms): 339 to 911 s each on 16 vCPUs (AMD EPYC, Intel Xeon).", "melt and quench of the insulator on the channel with PET-MAD, 10 runs (224 atoms): 705 to 1,333 s each on 16 vCPUs (AMD EPYC, Intel Xeon).", "r²SCAN relaxation of the stack in our DFT code, 10 runs (224 atoms): 188 to 501 s each on 16 vCPUs (AMD EPYC, Intel Xeon)."]}